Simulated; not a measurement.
{"formula": "MgSiP2", "space_group": "Pna2_1", "property": "surface energy and band edges", "of": {"face": "(0 1 0)", "termination": "P, with MgSi at 0.18 Å beneath it as cut"}, "method": {"name": "r²SCAN on a slab, with HSE06 for the band edges that are marked so", "program": "dft", "known_error": "In our tests on ten faces, ionisation energies were on average 0.4 eV off in HSE06 and 0.8 in r²SCAN, and up to 1.1 and 1.7 too low (MgO), and seven faces' affinities 0.3 and 0.4 eV off on average, and up to 0.9 and 1.2; the surface energy is untested."}, "notes": ["The band edges are the crystal's own, and leave out the face's states in the gap.", "The cut breaks 4.8 Mg–P (2.54 Å) and 4.8 Si–P (2.25 Å) bonds per nm², for the two new faces together.", "The slab is bare and stoichiometric. A learned potential (PET-OMat) chose its cut and starting positions, from which r²SCAN relaxed it, with its middle held. A reconstruction may have been missed.", "The remaining notes are on the crystal's structure and ground state.", "The gap in r²SCAN is typically 20 to 30% too narrow, by our tests."], "values": {"surface_energy_J_per_m2": 0.77, "ionisation_energy_eV": 5.67, "electron_affinity_eV": 3.55, "ionisation_energy_hse06_eV": 5.93, "electron_affinity_hse06_eV": 3.38, "gap_at_face_eV": 1.81, "empty_surface_states_below_conduction_bottom_eV": 0.31, "tensile_surface_stress_averaged_over_directions_N_per_m": 0.4, "outer_atoms_move_out_from_slab_middle_A": {"P": 0.22}}, "structure": {"cell": {"a": 6.574, "b": 8.04, "c": 6.349}, "sites": [["Mg", "4a", 0.0881, 0.1205, 0], ["Si", "4a", 0.0694, 0.626, 0.0038], ["P", "4a", 0.0524, 0.6072, 0.3593], ["P", "4a", 0.1029, 0.1458, 0.3997]], "relaxed_in": "r²SCAN", "starting_structure": "a calculated one from the Alexandria database", "slab": {"atoms": 48, "thickness_A": 24.1, "surface_cell": {"a": 6.35, "b": 6.57, "gamma": 90.0}}}, "ground_state": {"method": "r²SCAN", "program": "dft", "energy_above_hull_meV_per_atom": 0, "magnetic_order": "none"}, "notes_on_the_results": {"notes": ["Another cut of this face gives 0.83 J/m²."]}, "run_times": {"this_property": ["The learned potential PET-OMat, first guess at the structure, which DFT may not use (16 atoms): 13 s on 4 vCPUs (AMD EPYC).", "The learned potential PET-OMat, screening and relaxations of candidate slabs, 3 runs (at most 128 atoms): from 1.7 min (1 face) to 11 min (14 faces) on 16 vCPUs (AMD EPYC), summing to 15 min.", "r²SCAN relaxation in a fixed cell, 8 runs (cell with vacuum): from 16 s (32 atoms, 9 k-points, 6 steps) to 42 s (64 atoms, 12 k-points, 6 steps) on 16 vCPUs (AMD EPYC), summing to 3.1 min.", "r²SCAN single point, 15 runs: from 12 s (48 atoms, 6 k-points, cell with vacuum) to 5.5 min (128 atoms, 27 k-points, cell with vacuum) on 16 vCPUs (AMD EPYC), summing to 13 min.", "r²SCAN single point, 8 runs: from 10 s (32 atoms, 4 k-points, cell with vacuum) to 23 s (32 atoms, 20 k-points) on 4 vCPUs (AMD EPYC), summing to 1.9 min.", "r²SCAN single point with band energies, 4 runs (cell with vacuum): from 44 s (48 atoms, 16 k-points, bands at 16 k-points) to 62 s (64 atoms, 15 k-points, bands at 14 k-points) on 16 vCPUs, summing to 3.3 min.", "r²SCAN single point with band energies, 2 runs (16 atoms, bands at 1 k-point): 12 s (36 k-points) and 12 s (24 k-points) on 4 vCPUs (AMD EPYC).", "HSE06 single point with band energies (16 atoms, 36 k-points, bands at 6 k-points): 26 s on 16 vCPUs (AMD EPYC).", "HSE06 single point, 4 runs (cell with vacuum): from 19 s (32 atoms, 4 k-points) to 92 s (48 atoms, 6 k-points) on 16 vCPUs (AMD EPYC), summing to 2.7 min.", "Together these used 10 vCPU-hours.", "These runs were for 6 cuts of its faces together."]}}